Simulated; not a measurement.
{"formula": "Sc2ZrAu4Zn2", "space_group": "Amm2", "property": "orbital make-up of the electronic states", "method": {"name": "r²SCAN, with Löwdin's projections of the states", "program": "our DFT code", "known_error": "In our tests on 61 crystals, our DFT code and VASP agreed within 0.05 eV on a centre and 1 point on a share nine times in ten, but another choice of orbitals often changes a share by 10 to 60% of itself, and typically moves a centre by 0.1 eV, or by 0.3 for an early metal's d and 0.7 for a metal's p."}, "notes": ["Our DFT code projects the states on free atoms' orbitals, made orthogonal by Löwdin's method, and our own script averages over energy, so counts and shares are approximate.", "A shell's centre is the mean energy of the middle 80% of its filled states, over all its element's atoms, and its marks are the means around their 10% and 90% points. Its count includes its share of the bonds, so a formally empty shell has one too.", "In our tests against measurement (in arXiv:1505.05245 and arXiv:2007.11150), r²SCAN put the d states of Zn and Cd 1.6 to 3.2 eV too high.", "Energies are from the Fermi level, and states are counted down to −12 eV, or −17 for Sc 3d, Zr 4d and Zn 3d. A shell may have gaps between its marks, so its centre is a mean and needn't be a level. Weight in a distant band can pull a mark far out, and the centre too.", "Densities of states are of both spins, and are converged to about 5%, except beside narrow peaks and in dips. Those at the Fermi level are averaged over about 0.1 eV, so beside a steep edge they take in its tail.", "The rest of the states lies in shells that aren't named, such as most elements' outer s, or in no orbital, as between the atoms. Most metals' empty p shells aren't projected on, so their neighbours' counts and shares take in part of that weight.", "The d shell of Sc is wide enough to take in part of the neighbours' states, so its weight in the filled states and at the Fermi level can be too high.", "These states are calculated without spin–orbit coupling, which would split Au 5d."], "values": {"filled_shells": {"Sc 3d": {"electrons_per_atom": 1.9, "centre_eV": -2.23, "lower_mark_eV": -6.1, "upper_mark_eV": -0.2}, "Zr 4d": {"electrons_per_atom": 3.3, "centre_eV": -2.38, "lower_mark_eV": -6.3, "upper_mark_eV": -0.2}, "Au 5d": {"electrons_per_atom": 9.6, "centre_eV": -5.22, "lower_mark_eV": -6.5, "upper_mark_eV": -3.8}, "Zn 3d": {"electrons_per_atom": 10.0, "centre_eV": -7.36, "lower_mark_eV": -7.6, "upper_mark_eV": -6.4}}, "states_at_the_fermi_level_per_eV_per_atom": 0.6, "mean_states_per_eV_per_atom_in_ranges_from_the_fermi_level": {"−1.5 to 0 eV": 0.51, "−0.3 to 0 eV": 0.64, "0 to 0.3 eV": 0.66, "0 to 1.5 eV": 0.56}, "shares_at_the_fermi_level_percent": {"Sc 3d": 37, "Zr 4d": 23, "Au 5d": 5, "the rest": 34}, "states_at_the_fermi_level_per_eV_per_atom_of_its_element": {"Sc 3d": 1.02, "Zr 4d": 1.24, "Au 5d": 0.066, "Zn 3d": 0.009}}, "structure": {"cell": {"a": 3.462, "b": 12.617, "c": 7.581}, "sites": [["Sc", "4d", 0, 0.1861, 0], ["Zr", "2a", 0, 0, 0.3907], ["Au", "2a", 0, 0, 0.7753], ["Au", "2b", 0.5, 0, 0.0785], ["Au", "4e", 0.5, 0.1769, 0.3094], ["Zn", "4e", 0.5, 0.1366, 0.6526]], "relaxed_in": "r²SCAN", "starting_structure": "a calculated one, made by putting other elements into a structure from the Materials Project or the Crystallography Open Database and relaxing it with the learned potential PET-OMat"}, "ground_state": {"method": "r²SCAN", "program": "our DFT code", "energy_above_hull_meV_per_atom": 54, "magnetic_order": "none"}, "notes_on_the_results": {"notes": ["Within 1.5 eV of the Fermi level the density of states, per eV and atom and averaged over about 0.1 eV, is highest (0.99) at +1.45 eV. Within 1.5 eV of the Fermi level it is lowest (0.22) at +0.75 eV."]}, "run_times": {"this_property": ["Our DFT code, r²SCAN single point with density of states (9 atoms, 360 k-points, 1,900-point k-mesh for the density of states): 43 s on 16 vCPUs (AMD EPYC)."]}}